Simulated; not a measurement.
{"formula": "Cs3KNp2Se6", "space_group": "C2/m", "property": "altermagnetism and spin splitting", "method": {"name": "r²SCAN+rVV10", "program": "dft", "known_error": "Its classing of a given order agreed with a second analysis for all 137 antiferromagnets in our tests, so it is as sure as the calculated order and structure."}, "notes": ["These values belong to the calculated collinear order, which may well not be the real one, and another order would have others.", "The values leave out spin–orbit coupling.", "The remaining notes are on the crystal's structure and ground state.", "A partly filled 5f shell has several states in r²SCAN, and a calculation can end in one that is up to 0.1 eV per atom above the lowest, with another gap and another ranking of the magnetic orders.", "The moments on neptunium are the spins alone, without the orbital moment, which opposes the spin and is usually as large or larger. The real moments on neptunium, and their order, may be quite different, or they may vanish.", "r²SCAN puts the filled 5f levels of neptunium too high and the empty ones too low, so the real gap may be much wider than r²SCAN's.", "With spin–orbit coupling a gap in r²SCAN+rVV10 is usually too narrow, so it needn't be nearer the real one than the gap without.", "r²SCAN+rVV10 can choose the wrong magnetic order, or give one to a crystal that really has none."], "caution": "The crystal's structure or ground state is in some doubt; see the notes after the results.", "structure": {"cell": {"a": 20.718, "b": 4.337, "c": 9.767, "beta": 109.16}, "sites": [["Cs", "2a", 0, 0, 0], ["Cs", "4i", 0.3483, 0, 0.6705], ["K", "2c", 0, 0, 0.5], ["Np", "4i", 0.33, 0, 0.1676], ["Se", "4i", 0.1728, 0, 0.6421], ["Se", "4i", 0.1821, 0, 0.0433], ["Se", "4i", 0.4664, 0, 0.2433]], "relaxed_in": "r²SCAN+rVV10", "starting_structure": "a calculated one from the Alexandria database"}, "values": {"is_altermagnet": false, "largest_spin_moment_within_a_sphere_μB": 3.01}, "ground_state": {"method": "r²SCAN+rVV10", "program": "dft", "energy_above_hull_meV_per_atom": 3, "magnetic_order": "antiferromagnetic"}, "notes_on_the_results": {"notes": ["In the calculated order, spins are opposed in all of the Np–Np pairs at 4.34 Å and in half at 4.39 Å. The real crystal's pattern can be another.", "It isn't an altermagnet, since a translation takes one spin's atoms to the other's, which makes the two spins' bands the same at every k-point. None of the orders that were searched is one.", "The remaining notes are on the crystal's structure and ground state.", "The ground state's band edges weren't searched for again with spin–orbit coupling, so its gap with that may be too wide."]}}